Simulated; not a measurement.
{"formula": "Hf2ZrNi", "space_group": "P4/mmm", "property": "plasma frequency and Fermi velocity", "method": {"name": "r²SCAN", "program": "The DFT code and BoltzTraP2 26.3.1", "known_error": "In our tests on 28 metals, its plasma frequencies missed the measured ones by 13% in the median and were mostly too high, most of all in the magnets Fe and FeSn, at 1.7 and 2.6 times the measured."}, "notes": ["BoltzTraP2 interpolated the bands from 252 irreducible k-points. The sums over the Fermi surface are at 300 K, without spin–orbit coupling. The plasma frequency is Drude's, unscreened. All electrons are taken to have one mean free path λ, which isn't calculated. Correlations that make electrons heavier are left out."], "structure": {"cell": {"a": 3.188, "c": 7.494}, "sites": [["Hf", "2g", 0, 0, 0.2898], ["Zr", "1c", 0.5, 0.5, 0], ["Ni", "1d", 0.5, 0.5, 0.5]], "relaxed_in": "r²SCAN", "starting_structure": "a calculated one from the Alexandria database"}, "values": {"plasma_frequency_eV": 4.0, "rms_fermi_velocity_1e5_m_per_s": 3.64, "resistivity_times_mean_free_path_1e-16_ohm_m2": 12.0, "lowest_plasma_frequency_eV": 3.84, "highest_plasma_frequency_eV": 4.08, "resistivity_times_mean_free_path_along_best_axis_1e-16_ohm_m2": 11.6, "resistivity_times_mean_free_path_along_worst_axis_1e-16_ohm_m2": 12.3}, "ground_state": {"method": "r²SCAN", "program": "dft", "energy_above_hull_meV_per_atom": 74, "magnetic_order": "none"}, "notes_on_the_results": {"notes": ["The plasma frequency is 4.08 eV in the ab plane and 3.84 along c, with a root mean square of 4.00. On their own k-mesh, these sums have 0.88 states per eV and atom at the Fermi level.", "The resistivity times λ is 12.3 × 10⁻¹⁶ Ω m² in the ab plane and 11.6 along c, with a harmonic mean of 12.0."]}, "run_times": {"this_property": ["r²SCAN single point with band energies, 3 runs (4 atoms, 576 k-points): from 14 s (bands at 105 k-points) to 29 s (bands at 252 k-points) on 4 vCPUs (Intel Xeon), summing to 71 s.", "BoltzTraP2, band interpolation and Boltzmann transport, 2 runs (4 atoms, 5 bands): 5 s (105 irreducible k-points) and 5 s (252 irreducible k-points) on 4 vCPUs (AMD EPYC).", "Together these used 5.4 vCPU-minutes."]}}